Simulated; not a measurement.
{"formula": "AgIrTe4", "space_group": "P2/m", "property": "Bader charges", "method": {"name": "r²SCAN+rVV10, with Bader's analysis of the density", "program": "our DFT code", "known_error": "In our tests on over 100 crystals, our DFT code's and VASP's mean charges of an element differed by 0.01 e in the median, and by about 0.3 e at most, in perchlorates, where our DFT code's match a calculation with all the electrons."}, "notes": ["Sites are numbered by element in the order of the structure's list, and are given only where an element's atoms differ by 0.05 e or more.", "A Bader charge is not an oxidation state: in a salt it's usually smaller, and in an alloy it also counts how the atoms share the space.", "Our own script averages the atoms' charges, and gives any maximum of the density on a bond between two like atoms of a non-metal or metalloid to those atoms.", "Electrons between the atoms, as in an electride, count as an atom's unless the density has a maximum there.", "The values leave out spin–orbit coupling."], "values": {"mean_charges_e": {"Ag": 0.09, "Ir": -0.36, "Te": 0.07}, "charges_of_unlike_sites_e": {"Te1": 0.15, "Te2": -0.01}, "mean_basin_volumes_Å3": {"Ag": 20.5, "Ir": 20.4, "Te": 29.4}}, "structure": {"cell": {"a": 5.256, "b": 4.063, "c": 7.424, "beta": 91.71}, "sites": [["Ag", "1a", 0, 0, 0], ["Ir", "1f", 0, 0.5, 0.5], ["Te", "2m", 0.2794, 0, 0.3806], ["Te", "2n", 0.2357, 0.5, 0.8207]], "relaxed_in": "r²SCAN+rVV10", "starting_structure": "a calculated one from the Alexandria database"}, "ground_state": {"method": "r²SCAN+rVV10", "program": "our DFT code", "energy_above_hull_meV_per_atom": 29, "magnetic_order": "none"}, "run_times": {"this_property": ["Our DFT code, r²SCAN+rVV10 single point with Bader charges (6 atoms, 560 k-points): 13 s on 16 vCPUs (AMD EPYC)."]}}